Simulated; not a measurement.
{"formula": "NiIrZn", "space_group": "C2/m", "property": "optical response and colour of a metal", "method": {"name": "r²SCAN", "program": "dft", "known_error": "In our tests on 21 metals, its reflectance near 633 nm missed the measured one by 4 percentage points in the median, but by 19 to 28 in copper, TiN and AuAl₂, and in an earlier test by 38 in VN."}, "notes": ["The spectrum is that of independent particles, without local fields or spin–orbit coupling. The free electrons' damping isn't calculated, but taken as 0.1 eV. The transitions between bands are smeared by 0.1 eV, and their lifetimes, which would smooth peaks and dips, are left out.", "A reflectance is a flat surface's at normal incidence, and the colour is that of its mirror reflection in daylight. They and ε are means over polarisations. The film is free-standing and has that mean ε, and the sunlight is AM1.5G. The sphere is far smaller than the wavelength, and a value for a range is a mean over photon energy.", "The lowest plasmon is taken as the first energy at which ε₁ rises through zero with an ε₂ under 2, or under 5 if that zero is sharp. The strongest peak of energy loss can lie far higher. Over 8 eV ε₁ often grazes zero, so the plasmon can be many eV wide, and another zero could have counted. Its energy hasn't been tested against measurement."], "structure": {"cell": {"a": 4.535, "b": 7.941, "c": 4.444, "beta": 108.39}, "sites": [["Ni", "2a", 0, 0, 0], ["Ni", "2d", 0, 0.5, 0.5], ["Ir", "4g", 0, 0.3369, 0], ["Zn", "4h", 0, 0.1629, 0.5]], "relaxed_in": "r²SCAN", "starting_structure": "a calculated one from the Alexandria database"}, "values": {"unscreened_plasma_energy_of_free_electrons_eV": 4.05, "least_unscreened_plasma_energy_over_polarisations_eV": 3.6, "polarisation_of_plasmon_and_onset": "in the direction in which the crystal conducts best", "lowest_plasmon_eV": 16.03, "interband_onset_eV": null, "reflectance_percent": {"450 nm": 56, "550 nm": 62, "633 nm": 65, "650 nm": 66}, "permittivity_at_633_nm": {"ε1": -9.4, "ε2": 25}, "interband_ε2": {"0.5 eV": 74, "0.75 eV": 73, "1 eV": 60, "1.25 eV": 46, "1.5 eV": 36, "2 eV": 24, "3 eV": 14, "5 eV": 6.5}, "plasmonic_quality_−ε1/ε2_at_633_nm": 0.38, "colour_CIELAB": {"L*": 83, "a*": 0, "b*": 6, "C*": 6}, "sunlight_absorbed_by_an_opaque_piece_percent": 34, "daylight_through_a_10_nm_film_percent": 20, "width_of_hyperbolic_range_eV": 0.0, "absorption_of_a_small_sphere_in_water_um2_per_um3": {"400 to 700 nm": 15, "700 to 1350 nm": 3.4}, "mean_interband_ε2_from_800_to_2500_nm": 57}, "ground_state": {"method": "r²SCAN", "program": "dft", "energy_above_hull_meV_per_atom": 22, "magnetic_order": "none"}, "notes_on_the_results": {"notes": ["The free electrons' plasma energy is 4.05 eV (4.4 nearly perpendicular to the bc plane, 4.1 along b and 3.6 at 5° from c). The plasmon is given for light polarised in the direction in which the crystal conducts best. That polarisation's ε₁ first rises through zero at 5.72 eV, but with an ε₂ of 6.9 that is too damped to count as a plasmon. The lowest zero that is sharp, or has little loss, is the plasmon at 16.03 eV.", "For light polarised in the direction in which the crystal conducts best, the ε₂ of the transitions between bands is already over 1 at 0.3 eV, the lowest energy that is looked at, so no onset is given. A clear window, in which it stays under 1 just above the plasmon, is looked for only where the plasmon lies under 5 eV.", "At 633 nm, depending on the polarisation, the reflectance runs from 63 to 67%, a contrast of 4 points.", "The absorption of a small sphere of it in water has no strong, clear peak between 0.5 and 5 eV, but rises to 71 μm² per μm³ by 5 eV. The sphere's plasmon needs ε₁ near −3.5 and a small ε₂.", "From 5.10 eV to 6.82 eV, ε₁ is negative for one polarisation and positive for another, and that is the widest of several such stretches. But to count as hyperbolic it has to be larger in size than ε₂ in both, and no such range is 0.05 eV wide. Within that stretch it comes nearest at 6.12 eV, where ε is −0.87 + 7.5i at 53° from c and 0.76 + 6.6i at 35° from a."]}, "run_times": {"this_property": ["r²SCAN single point with independent-particle optics (6 atoms, 840 k-points, 210-point k-mesh for the optics, 94 bands, k·p interpolation between the k-points): 1.8 min on 4 vCPUs (AMD EPYC)."]}}